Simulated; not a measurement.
{"formula": "La2ScVS6", "space_group": "P2_1/c", "property": "magnetic ground state among collinear orders", "method": {"name": "r²SCAN", "program": "dft", "known_error": "On insulators without a U in our tests, it told rightly whether a magnet has a net moment or is an antiferromagnet in 124 of 135, missed measured ordered moments by 0.4 μB on average, and gave an order to 9 of 22 that really have none. Its competing phases and elements may have used one too. Put on one zero, their energies agreed within 0.13 meV per atom in nine of ten, but about one magnetic run in fifty ended in another state."}, "notes": ["The moments are spins alone, and a site's is that within a sphere whose radius is about 0.4 of its atom's shortest bond."], "caution": "Some of these results are doubtful; see the notes after them.", "structure": {"cell": {"a": 6.491, "b": 7.108, "c": 11.44, "beta": 124.08}, "sites": [["La", "4e", 0.2832, 0.092, 0.7505], ["Sc", "2a", 0, 0, 0], ["V", "2d", 0.5, 0, 0.5], ["S", "4e", 0.1508, 0.0235, 0.2568], ["S", "4e", 0.242, 0.6866, 0.0525], ["S", "4e", 0.3746, 0.1957, 0.0526]], "relaxed_in": "r²SCAN", "starting_structure": "a calculated one from the Alexandria database"}, "values": {"magnetic_order": "ferromagnetic", "kind_of_order_is_decided_in_this_method": true, "net_moment_μB_per_formula_unit": 2.0, "magnetisation_T": 0.11, "site_moments_μB": {"V": 1.71}, "list_of_orders": [{"order": "parallel spins", "energy_meV_per_magnetic_atom": 0}, {"order": "spins opposed in all of the V–V pairs at 6.49 Å, all at 6.73 Å and none at 7.11 Å", "energy_meV_per_magnetic_atom": 1.4}, {"order": "spins opposed in none of the V–V pairs at 6.49 Å, half at 6.73 Å and all at 7.11 Å", "energy_meV_per_magnetic_atom": 2.2}, {"order": "spins opposed in none of the V–V pairs at 6.49 Å, half at 6.73 Å and none at 7.11 Å", "energy_meV_per_magnetic_atom": 2.3}]}, "ground_state": {"method": "r²SCAN", "program": "dft", "energy_above_hull_meV_per_atom": 14}, "notes_on_the_results": {"notes": ["By their coarse meshes of k-points, the list's energies can be several meV off.", "This is the lowest state found from ten collinear starts. The list's distances and energies, per V, are from rougher runs with fewer k-points, on the structure relaxed from parallel spins. With the full k-points, and relaxed only where that promised a gain, the best other state lies 1.4 meV per V higher. The gap depends on the magnetic order: on the k-points of the final runs in r²SCAN, an order with opposed spins at +1.4 meV per V has a gap about 0.3 eV wider than the given order's. The list leaves out further states, from +2.5 up.", "Calculated moments can open a gap as narrow as this crystal's in one that is really a metal, as r²SCAN's do in TaSe₂, though a real gap may also be wider."]}}